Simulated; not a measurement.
{"formula": "Mn2SiO4", "space_group": "Pnma", "property": "sound speeds, the Debye temperature, and rough estimates of the thermal conductivity", "method": {"name": "Christoffel's equation for sound, starting from the crystal as relaxed in LDA", "program": "dft", "run_in": "LDA", "by_quantity": ["Debye temperature, longitudinal speed of sound, transverse speed of sound: LDA, from the elastic constants"], "in_general": "The elastic constants, from strained cells in the ground state's own method, give the speeds and the Debye temperature. Cahill's model gives the conductivity of a glass, and Slack's formula a rough one for the crystal, with no scattering calculated and the anharmonicity guessed from Poisson's ratio. In our test on 51 measured crystals, with r²SCAN's elastic constants, Slack's was typically off by a factor of 2.6, either way. The ground state's own program gives the stresses. Our own scripts fit the elastic constants to them, and apply the published formulas."}, "values": {"longitudinal_sound_speed_of_a_polycrystal_in_km/s": 6.69, "shear_sound_speed_of_a_polycrystal_in_km/s": 3.23, "Debye_mean_of_the_sound_speeds_in_km/s": 3.61, "highest_sound_speed_in_any_direction_in_km/s": 7.68, "lowest_sound_speed_in_any_direction_in_km/s": 2.76, "acoustic_impedance_of_a_polycrystal_in_MRayl": 29.6, "Debye_temperature_from_the_elastic_constants_in_K": 486, "least_lattice_thermal_conductivity_at_300_K_by_Cahill's_model_in_W/(m_K)": 1.22, "lattice_thermal_conductivity_at_300_K_by_Slack's_formula_in_W/(m_K)": 1.8}, "structure": {"cell": {"a": 10.247, "b": 6.122, "c": 4.826}, "sites": [["Mn", "4a", 0, 0, 0], ["Mn", "4c", 0.2169, 0.25, 0.4793], ["Si", "4c", 0.4024, 0.25, 0.926], ["O", "4c", 0.0508, 0.25, 0.712], ["O", "4c", 0.405, 0.25, 0.2608], ["O", "8d", 0.1656, 0.5364, 0.2813]], "relaxed_in": "LDA", "starting_structure": "a measured one from the Crystallography Open Database"}, "notes_on_the_results": {"notes": ["Sound, from the elastic constants by the DFT code's LDA: in a polycrystal 6.69 km/s lengthwise and 3.23 in shear, from a bulk modulus of 136 GPa, a shear modulus of 46.3 GPa and a density of 4.43 g/cm³. Its acoustic impedance is 29.6 MRayl.", "The three waves' speeds in km/s are 6.10, 3.30 and 2.76 along a; 7.08, 3.08 and 2.76 along b; 7.68, 3.30 and 3.08 along c. Over all directions they range from 2.76 to 7.68.", "Debye temperature: 486 K, from a mean speed of 3.61 km/s, which is over the single crystal's directions and weights the slowest waves most.", "Cahill's model gives 1.22 W/(m K) at 300 K for the conductivity that its lattice would have as a glass, which is roughly the least that it could have.", "Slack's formula gives 1.8 W/(m K) at 300 K, for 28 atoms in the primitive cell and a Grüneisen parameter of 2.11, which is only guessed from Poisson's ratio, 0.35. No scattering of phonons was calculated."]}, "run_times": {"this_calculation": ["LDA relaxation in a fixed cell for the elastic constants, 7 runs (28 atoms, 180 k-points, spin-polarised): from 51 s (3 steps) to 5.4 min (6 steps) on 16 vCPUs, summing to 22 min.", "LDA single point for the elastic constants (28 atoms, 180 k-points, spin-polarised): 63 s on 16 vCPUs (Intel Xeon).", "Together these used 6.2 vCPU-hours."]}}